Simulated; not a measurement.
{"formula": "MgMn5Se6", "space_group": "C2/m", "property": "Bader charges", "method": {"name": "r²SCAN, with Bader's analysis of the density", "program": "our DFT code", "known_error": "In our tests on over 100 crystals, our DFT code's and VASP's mean charges of an element differed by 0.01 e in the median, and by about 0.3 e at most, in perchlorates, where our DFT code's match a calculation with all the electrons."}, "notes": ["A Bader charge is not an oxidation state: in a salt it's usually smaller, and in an alloy it also counts how the atoms share the space.", "Our own script averages the atoms' charges, and gives any maximum of the density on a bond between two like atoms of a non-metal or metalloid to those atoms.", "The remaining notes are on the crystal's structure and ground state.", "r²SCAN can choose the wrong magnetic order, or give one to a crystal that really has none."], "caution": "The crystal's structure or ground state is in some doubt; see the notes after the results.", "values": {"mean_charges_e": {"Mg": 1.68, "Mn": 1.2, "Se": -1.28}, "mean_basin_volumes_Å3": {"Mg": 6.1, "Mn": 12.4, "Se": 28.8}}, "structure": {"cell": {"a": 6.657, "b": 11.522, "c": 6.656, "beta": 109.42}, "sites": [["Mg", "2a", 0, 0, 0], ["Mn", "2d", 0, 0.5, 0.5], ["Mn", "4g", 0, 0.3337, 0], ["Mn", "4h", 0, 0.1671, 0.5], ["Se", "4i", 0.2509, 0, 0.7484], ["Se", "8j", 0.2496, 0.3327, 0.7501]], "relaxed_in": "r²SCAN", "starting_structure": "a calculated one from the Alexandria database"}, "ground_state": {"method": "r²SCAN", "program": "our DFT code", "energy_above_hull_meV_per_atom": 39, "magnetic_order": "antiferromagnetic"}, "notes_on_the_results": {"notes": ["The remaining notes are on the crystal's structure and ground state.", "In its magnetic order, a distortion shifts atoms by up to 0.02 Å, which is averaged out in the structure that is given.", "Without a U, the gap in r²SCAN of a compound with moments on an open d shell can be several times too narrow."]}, "run_times": {"this_property": ["Our DFT code, r²SCAN single point with Bader charges (24 atoms, 90 k-points, spin-polarised): 1.7 min on 16 vCPUs (AMD EPYC)."]}}